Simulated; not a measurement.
{"formula": "NH4BeF3", "space_group": "P2_1/c", "property": "band gap", "method": {"name": "HSE06, without phonons or spin–orbit coupling, but for the values that name the coupling", "program": "dft"}, "notes": ["HSE06's band edges were sought on its k-mesh, at points where the ground state's bands lie at or near their edges, and where its own levels pointed to a narrower gap. So a place that symmetry doesn't fix is usually taken from those bands, and is only rough.", "Coordinates of k are in the reciprocal axes of the conventional cell."], "structure": {"cell": {"a": 5.699, "b": 4.561, "c": 13.392, "beta": 114.58}, "sites": [["N", "4e", 0.1692, 0.2243, 0.3993], ["H", "4e", 0.0571, 0.0397, 0.3885], ["H", "4e", 0.0606, 0.0874, 0.8867], ["H", "4e", 0.2574, 0.2183, 0.347], ["H", "4e", 0.3141, 0.2279, 0.4782], ["Be", "4e", 0.4162, 0.1569, 0.1787], ["F", "4e", 0.1277, 0.2213, 0.1298], ["F", "4e", 0.4507, 0.738, 0.3934], ["F", "4e", 0.4539, 0.6848, 0.7056]], "relaxed_in": "r²SCAN+rVV10", "starting_structure": "a measured one from the Crystallography Open Database"}, "values": {"band_gap_eV": 9.19, "gap_type": "indirect", "valence_top_at": "near k = (0, 0.43, 0)", "conduction_bottom_at": "Γ", "least_direct_gap_eV": 9.22, "least_direct_gap_at": "Γ", "band_gap_with_spin_orbit_eV": 9.19}, "ground_state": {"method": "r²SCAN+rVV10", "program": "dft", "energy_above_hull_meV_per_atom": 0, "band_gap_eV": 7.61, "magnetic_order": "none"}, "notes_on_the_results": {"notes": ["Spin–orbit coupling doesn't change the gap in r²SCAN on this structure, and so is taken not to change HSE06's.", "The remaining notes are on the crystal's structure and ground state.", "Its volume ends 7% smaller than in the measured structure from which it began. The calculation leaves out thermal and zero-point expansion.", "The crystal's relaxation began in space group Pc with 36 atoms in the primitive cell, and ended within 0.03 Å of the higher symmetry of space group P2_1/c."], "on_the_method": {"known_error": "In our tests on 19 halides to which it gave over 6 eV, HSE06 was 2 eV narrower than the measured gap on average."}}, "run_times": {"this_property": ["HSE06 single point with band energies (36 atoms, 18 k-points, bands at 7 k-points): 30 s on 16 vCPUs (AMD EPYC).", "r²SCAN single point (36 atoms, 32 k-points): 15 s on 4 vCPUs (AMD EPYC).", "r²SCAN single point (36 atoms, 120 k-points): 12 s on 16 vCPUs (AMD EPYC).", "r²SCAN single point with band energies, 2 runs (36 atoms, 32 k-points): 9 s (bands at 19 k-points) and 15 s (bands at 88 k-points) on 16 vCPUs (AMD EPYC).", "r²SCAN+SOC single point with band energies (36 atoms, 32 k-points, with a search for the band edges over many further k-points): 38 s on 16 vCPUs (AMD EPYC).", "Together these used 29 vCPU-minutes.", "Of these, the runs added for a study of the band edges with spin–orbit coupling (methods run: r²SCAN, r²SCAN+SOC) used 21 vCPU-minutes.", "A calculation may also rest on runs that weren't added for it."]}}